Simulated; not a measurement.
{"formula": "TlTmS2", "space_group": "R-3m", "property": "lattice thermal conductivity", "of": {"temperature_K": 300}, "method": {"name": "the phonons' Boltzmann equation with three-phonon, four-phonon and isotope scattering, and wave-like tunnelling between branches, on forces from r²SCAN+rVV10", "program": "Our DFT code, phono3py 4.13 and FourPhonon 1.3, with our own scripts for the force constants", "known_error": "In our test of r²SCAN near 300 K on 44 crystals that are bonded in three dimensions, it lay typically 13% above single crystals' measured values and 50% above polycrystals', and one in ten was off by a factor of 2."}, "notes": ["The crystal is taken as perfectly ordered, and any mixing of its elements on one kind of site, as in a solid solution, would usually lower the conductivity, and greatly if their masses differ widely.", "The conductivity is a mean over directions, for the perfect lattice as it is at 0 K, whether or not that survives to this temperature.", "The force constants were fitted to the forces in 108 randomly displaced supercells, with Born charges found by perturbation theory in our DFT code with r²SCAN.", "The strongest bonds set the cubic forces' share, which says little of a loosely held atom.", "The carriers' medians are weighted by the heat that each mode carries, and that of the free path needn't be the product of the other two. These medians follow whichever modes still carry the heat, so more scattering can raise them.", "Branches are counted from the lowest at each wavevector.", "The phonons' mesh has 3,969 wavevectors, and a listed mode's share of the heat is that of all its equivalent wavevectors together. The modes nearest Γ also stand for the longer waves that the mesh misses, so their shares, and those of the lowest frequencies, depend on the mesh. The four-phonon rates are sampled at random, so the lifetime and share of a mode that is scattered mostly that way can be far off.", "Tunnelling between branches is in the conductivity, and is left out of the shares of the heat and of the medians.", "The grains' walls are taken to scatter every phonon. The values by axis within one grain have the bulk crystal's tunnelling.", "The 4f levels of Tm, which scatter phonons and hold heat in a real crystal, are left out.", "Wavevectors q are in the reciprocal axes of the conventional cell.", "The vibrations are calculated without spin–orbit coupling, which can shift them with such heavy atoms.", "Our tests of these vibrations against measurement had no crystal with a partly filled 4f shell in the core.", "The remaining notes are on the crystal's structure and ground state.", "Tm is calculated as trivalent, with its 4f electrons held in the core, so their moment and levels are left out. Its PAW file is pslibrary's, regenerated with an added f projector that was set by agreement with VASP.", "Tm's empty 4f level may really lie below the conduction band, and narrow the gap.", "The gap in r²SCAN+rVV10 is typically 20 to 30% too narrow, by our tests.", "With spin–orbit coupling a gap in r²SCAN+rVV10 is usually too narrow, so it needn't be nearer the real one than the gap without.", "The ground state's values with spin–orbit coupling are our DFT code's without it, plus the changes that VASP finds in r²SCAN, since our DFT code can't add it with our PAW files that hold 4f electrons in the core."], "caution": "The crystal's structure or ground state is in some doubt; see the notes after the results.", "structure": {"cell": {"a": 3.925, "c": 22.396}, "sites": [["Tl", "3a", 0, 0, 0], ["Tm", "3b", 0, 0, 0.5], ["S", "6c", 0, 0, 0.2323]], "relaxed_in": "r²SCAN+rVV10", "starting_structure": "a calculated one from the Materials Project"}, "values": {"conductivity_W_per_m_K": 2.0, "conductivity_by_axis_W_per_m_K": {"a": 2.3, "b": 2.3, "c": 1.3}, "isotopically_pure_conductivity_W_per_m_K": 2.0, "conductivity_in_100_nm_grains_W_per_m_K": 1.6, "conductivity_by_axis_within_one_100_nm_grain_W_per_m_K": {"a": 1.9, "b": 1.9, "c": 0.87}, "frequency_below_which_heat_is_carried_in_100_nm_grains_cm-1": {"50%": 84, "90%": 198}, "percent_of_heat_by_the_lowest_three_branches_in_100_nm_grains": 30, "lattice_thermal_diffusivity_mm2_per_s": 1.3, "isochoric_heat_capacity_MJ_per_m3_K": 1.57, "heat_carriers": {"median_free_path_nm": 11, "median_speed_km_per_s": 1.8, "median_lifetime_ps": 5.9, "percent_of_heat_capacity_that_carries_half_the_heat": 3.2}, "frequency_below_which_heat_is_carried_cm-1": {"50%": 66, "90%": 130}, "percent_of_heat_by_frequency_cm-1": {"0 to 25": 24, "25 to 50": 15, "50 to 75": 15, "75 to 100": 20, "100 to 125": 15, "125 to 150": 3, "150 to 175": 0, "175 to 200": 1, "200 to 225": 4, "over 225": 4}, "percent_of_heat_by_branch": {"1": 12, "2": 12, "3": 16, "4": 9, "5": 19, "6": 23, "7 to 12": 9}, "modes_that_carry_the_most_heat": [{"branch": 3, "at": "q = (0, 0, 1/3)", "equivalent_wavevectors": 2, "frequency_cm-1": 18, "speed_km_per_s": 3.6, "lifetime_ps": 100, "percent_of_heat": 3.1}, {"branch": 3, "at": "q = (1/21, 0, 0)", "equivalent_wavevectors": 6, "frequency_cm-1": 17, "speed_km_per_s": 3.6, "lifetime_ps": 35, "percent_of_heat": 2.5}, {"branch": 1, "at": "q = (0, 1/21, 1/3)", "equivalent_wavevectors": 6, "frequency_cm-1": 14, "speed_km_per_s": 2.0, "lifetime_ps": 100, "percent_of_heat": 2.2}, {"branch": 3, "at": "q = (0, 1/21, 1/3)", "equivalent_wavevectors": 6, "frequency_cm-1": 23, "speed_km_per_s": 3.2, "lifetime_ps": 38, "percent_of_heat": 2.1}, {"branch": 2, "at": "q = (1/21, 0, 0)", "equivalent_wavevectors": 6, "frequency_cm-1": 10, "speed_km_per_s": 2.2, "lifetime_ps": 73, "percent_of_heat": 2.1}, {"branch": 2, "at": "q = (1/21, 0, 1/3)", "equivalent_wavevectors": 6, "frequency_cm-1": 14, "speed_km_per_s": 2.1, "lifetime_ps": 76, "percent_of_heat": 1.7}, {"branch": 3, "at": "q = (1/21, 0, 1/3)", "equivalent_wavevectors": 6, "frequency_cm-1": 25, "speed_km_per_s": 3.4, "lifetime_ps": 20, "percent_of_heat": 1.2}, {"branch": 1, "at": "q = (1/21, 1/21, 1/3)", "equivalent_wavevectors": 12, "frequency_cm-1": 18, "speed_km_per_s": 2.0, "lifetime_ps": 24, "percent_of_heat": 0.8}], "heat_capacity_weighted_anharmonic_linewidth_percent_of_frequency": 3.9, "that_linewidth_without_four_phonon_scattering_percent": 2.3, "cubic_forces_at_classical_thermal_displacements_percent_of_harmonic": 20, "four_phonon_percent_of_heat_carrying_phonons_scattering": 22, "tunnelling_percent_of_conductivity": 5}, "ground_state": {"method": "r²SCAN+rVV10", "program": "our DFT code", "energy_above_hull_meV_per_atom": 0, "magnetic_order_without_4f_moments": "none"}, "notes_on_the_results": {"notes": ["The conductivity would be 36% higher without four-phonon scattering, and unchanged in the relaxation-time approximation.", "Our own correction for the longest sound waves, which phono3py's mesh samples poorly, gives 7% of the conductivity.", "Tunnelling isn't calculated again for the mean values without four-phonon scattering, with one isotope of each element and in grains, but is held at 0.09 W/(m K).", "By the fitted force constants, the lowest optical mode at Γ is 44 cm⁻¹, moving the atoms mostly perpendicular to c, with 53% of its kinetic energy on Tl and 38% on Tm; and the lowest mode of the waves that double the cell, at q = (0, 0, 3/2), is 32 cm⁻¹, moving the atoms mostly perpendicular to c, with 100% of its kinetic energy on Tl. Under 40 cm⁻¹ the fit can be off by tens of cm⁻¹, and can hide a weak instability.", "A separate calculation of its harmonic spectrum, by frozen waves, found no imaginary mode at its own wavevectors.", "The remaining notes are on the crystal's structure and ground state.", "The ground state's band edges weren't searched for again with spin–orbit coupling, so its gap with that may be too wide."]}, "run_times": {"this_property": ["Drawing of randomly displaced supercells: 1 s on 4 vCPUs (AMD EPYC).", "Our DFT code, r²SCAN+rVV10 single point, 64 runs: from 8 s (28 atoms, 12 k-points) to 22 s (32 atoms, 24 k-points) on 16 vCPUs (AMD EPYC), summing to 13 min.", "Our DFT code, r²SCAN+rVV10 single point, 48 runs: from 12 s (16 atoms, 18 k-points) to 26 s (24 atoms, 12 k-points) on 4 vCPUs (AMD EPYC), summing to 16 min.", "Our DFT code, r²SCAN DFPT permittivity and Born charges with their ground state (4 atoms, 196 k-points, 256-point k-mesh for the field's response in a reduced basis, 2,160-point k-mesh for the sum of the electric susceptibility): 3.2 min on 4 vCPUs (AMD EPYC).", "phono3py and FourPhonon, phonon Boltzmann transport with three-phonon scattering and randomly sampled four-phonon processes, after a fit of force constants to given forces (4 atoms, 3,969 three-phonon q-points): 4.2 min on 16 vCPUs (Intel Xeon).", "Together these used 6.0 vCPU-hours."]}}